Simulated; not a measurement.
{"formula": "SrAu2SnSe4", "space_group": "I222", "property": "Raman spectrum", "method": {"name": "harmonic modes at Γ, from force constants by displacements in r²SCAN+rVV10, and Born charges and Raman tensors by perturbation theory in r²SCAN, with Placzek's formula for a powder's areas at 532 nm and 300 K, off resonance", "program": "The DFT code, with our own scripts for the modes, their symmetries and their areas", "known_error": "In our tests on 40 insulators, half of 110 measured Raman lines were met within 1.4%, and nine in ten within 7%; the line of largest area was the one that is measured strongest in 8 of 10 crystals (whose spectra we took from memory), and no efficiency was set against a measured one."}, "notes": ["Strongest means of largest area. Widths aren't calculated, and a narrow line may stand taller.", "Only a few kinds of bond are examined in naming a mode's motion, so it may also stretch others.", "Stability away from Γ wasn't calculated.", "The values leave out spin–orbit coupling."], "caution": "Some of these results are doubtful; see the notes after them.", "structure": {"cell": {"a": 6.806, "b": 7.849, "c": 8.288}, "sites": [["Sr", "2a", 0, 0, 0], ["Au", "4h", 0.5, 0.3105, 0], ["Sn", "2d", 0, 0.5, 0], ["Se", "8k", 0.2136, 0.3077, 0.1776]], "relaxed_in": "r²SCAN+rVV10", "starting_structure": "a calculated one, made by putting other elements into a structure from the Materials Project or the Crystallography Open Database and relaxing it with the learned potential PET-OMat"}, "values": {"lines_allowed_by_symmetry": 21, "strongest_line_cm-1": 181, "strongest_line_percent_of_area": 57, "strongest_line_efficiency_1e-9_per_cm_per_sr": 17000, "total_efficiency_1e-9_per_cm_per_sr": 30000, "lines": [{"frequency_cm-1": 28, "symmetry": "B1", "area_percent_of_strongest": null, "kinetic_energy_and_motion": "Sr 63%, Se 23%"}, {"frequency_cm-1": 32, "symmetry": "B3", "area_percent_of_strongest": null, "kinetic_energy_and_motion": "Sr 61%, Se 29%"}, {"frequency_cm-1": 52, "symmetry": "B3", "area_percent_of_strongest": 25, "kinetic_energy_and_motion": "Au 91%"}, {"frequency_cm-1": 52, "symmetry": "B1", "area_percent_of_strongest": 5, "kinetic_energy_and_motion": "Sn 41%, Se 35%, Au 20%"}, {"frequency_cm-1": 57, "symmetry": "B2", "area_percent_of_strongest": 2, "kinetic_energy_and_motion": "Au 56%, Se 19%"}, {"frequency_cm-1": 63, "symmetry": "B1", "area_percent_of_strongest": 5, "kinetic_energy_and_motion": "Au 85%"}, {"frequency_cm-1": 68, "symmetry": "A", "area_percent_of_strongest": 5, "kinetic_energy_and_motion": "Au 98%"}, {"frequency_cm-1": 89, "symmetry": "B3", "area_percent_of_strongest": 3, "kinetic_energy_and_motion": "Sn 44%, Se 37%, Au 18%"}, {"frequency_cm-1": 97, "symmetry": "B2", "area_percent_of_strongest": "<1", "kinetic_energy_and_motion": "Se 45%, Sn 29%, Sr 25%"}, {"frequency_cm-1": 103, "symmetry": "B3", "area_percent_of_strongest": "<1", "kinetic_energy_and_motion": "Se 72%, Sr 26%"}, {"frequency_cm-1": 108, "symmetry": "B1", "area_percent_of_strongest": "<1", "kinetic_energy_and_motion": "Se 75%, Sr 24%"}, {"frequency_cm-1": 110, "symmetry": "A", "area_percent_of_strongest": 4, "kinetic_energy_and_motion": "Se 98%"}, {"frequency_cm-1": 138, "symmetry": "B2", "area_percent_of_strongest": "<1", "kinetic_energy_and_motion": "Sr 51%, Se 47%"}, {"frequency_cm-1": 181, "symmetry": "A", "area_percent_of_strongest": 100, "kinetic_energy_and_motion": "Se 100%"}, {"frequency_cm-1": 184, "symmetry": "A", "area_percent_of_strongest": 8, "kinetic_energy_and_motion": "Se 100%"}, {"frequency_cm-1": 192, "symmetry": "B2", "area_percent_of_strongest": 11, "kinetic_energy_and_motion": "Se 99%; stretches Au–Se"}, {"frequency_cm-1": 214, "symmetry": "B3", "area_percent_of_strongest": "<1", "kinetic_energy_and_motion": "Se 58%, Au 23%, Sn 19%; stretches Au–Se and Sn–Se"}, {"frequency_cm-1": 223, "symmetry": "B1", "area_percent_of_strongest": "<1", "kinetic_energy_and_motion": "Se 55%, Au 24%, Sn 21%; stretches Au–Se"}, {"frequency_cm-1": 230, "symmetry": "B1", "area_percent_of_strongest": 2, "kinetic_energy_and_motion": "Se 62%, Sn 24%; stretches Sn–Se and Au–Se"}, {"frequency_cm-1": 230, "symmetry": "B3", "area_percent_of_strongest": 2, "kinetic_energy_and_motion": "Se 63%, Sn 21%, Au 16%; stretches Sn–Se and Au–Se"}, {"frequency_cm-1": 235, "symmetry": "B2", "area_percent_of_strongest": 1, "kinetic_energy_and_motion": "Se 55%, Sn 44%; stretches Sn–Se"}], "optical_modes_by_where_symmetry_allows_them": {"Raman": "4A", "Raman and infrared": "6B1 + 5B2 + 6B3"}, "mean_electronic_permittivity": 7.54}, "ground_state": {"method": "r²SCAN+rVV10", "program": "dft", "energy_above_hull_meV_per_atom": 54, "magnetic_order": "none"}, "notes_on_the_results": {"notes": ["Its lines under 50 cm⁻¹ aren't counted among the strongest, in the shares or in the efficiencies. They lie close to the laser's own line, and their areas go nearly as the inverse square of an unsure frequency. As calculated, and in percent of the strongest line above 50 cm⁻¹, those areas are under 1 at 28 and under 1 at 32 cm⁻¹.", "In the vibration at 181 cm⁻¹, with the largest move of an atom taken as 0.1 Å, the first-order changes of length include +0.06 Å for Au–Se (2.44 Å long), +0.07 Å for Sn–Se (2.56 Å long) and −0.04 to 0.00 Å for Sr–Se (3.18 to 3.64 Å long, and changing most at 3.64).", "With a least direct gap of only 1.00 eV in r²SCAN+rVV10, the Raman strengths are rough, and in our test a gap of 1.2 eV gave ZnO the wrong strongest line. They grow fast as a gap narrows, so any error in the gap shows in them, and a laser of 2.33 eV that is near the real gap, or above it, gives other strengths, by resonance.", "Polar modes are given at their transverse frequencies, with only the Raman area that is scattered within about 15 cm⁻¹ of those. Their longitudinal and oblique waves scatter at other frequencies, up to 242 cm⁻¹, and are left out of the lines, the total and the shares.", "The remaining notes are on the crystal's structure and ground state.", "At its size, the gap in r²SCAN+rVV10 is typically 20 to 40% too narrow, by our tests, and can be under half the real one."]}, "run_times": {"this_property": ["r²SCAN+rVV10 finite-difference Γ-point phonons with their ground state, 2 runs (8 atoms): 74 s (108 k-points) and 3.5 min (384 k-points) on 16 vCPUs (AMD EPYC).", "r²SCAN DFPT permittivity and Born charges with their ground state (8 atoms, 108 k-points, further k-points of its own for the field's response): 51 s on 16 vCPUs (AMD EPYC).", "r²SCAN DFPT Raman tensors and χ⁽²⁾ with their ground state (8 atoms, 4×4×4 k-mesh, 8×8×8 k-mesh for the density and further k-points of its own for the field's response): 5.6 min on 16 vCPUs (AMD EPYC).", "Together these used 3.0 vCPU-hours."]}}